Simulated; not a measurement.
{"formula": "La5Sn3I", "space_group": "P6_3/mcm", "property": "orbital make-up of the electronic states", "method": {"name": "r²SCAN, with Löwdin's projections of the states", "program": "our DFT code", "known_error": "In our tests on 61 crystals, our DFT code and VASP agreed within 0.05 eV on a centre and 1 point on a share nine times in ten, but another choice of orbitals often changes a share by 10 to 60% of itself, and typically moves a centre by 0.1 eV, or by 0.3 for an early metal's d and 0.7 for a metal's p."}, "notes": ["Our DFT code projects the states on free atoms' orbitals, made orthogonal by Löwdin's method, and our own script averages over energy, so counts and shares are approximate.", "A shell's centre is the mean energy of the middle 80% of its filled states, over all its element's atoms, and its marks are the means around their 10% and 90% points. Its count includes its share of the bonds, so a formally empty shell has one too.", "Energies are from the Fermi level, and states are counted down to −12 eV, or −17 for La 5d, Sn 5s, Sn 5p and I 5p. A shell may have gaps between its marks, so its centre is a mean and needn't be a level. Weight in a distant band can pull a mark far out, and the centre too.", "Densities of states are of both spins, and are converged to about 5%, except beside narrow peaks and in dips. Those at the Fermi level are averaged over about 0.1 eV, so beside a steep edge they take in its tail.", "The rest of the states lies in shells that aren't named, such as most elements' outer s, or in no orbital, as between the atoms. Most metals' empty p shells aren't projected on, so their neighbours' counts and shares take in part of that weight.", "The d shell of La is wide enough to take in part of the neighbours' states, so its weight in the filled states and at the Fermi level can be too high.", "The f shell of La is empty in the free atom, so its count is mixed in from other states, and its weight in the filled states and at the Fermi level depends much on the projection.", "These states are calculated without spin–orbit coupling, which would split I 5p and Sn 5p.", "The remaining notes are on the crystal's structure and ground state.", "r²SCAN can give a metal moments that are too large, or that the real one lacks, and can choose the wrong order."], "caution": "The crystal's structure or ground state is in some doubt; see the notes after the results.", "values": {"filled_shells": {"La 5d": {"electrons_per_atom": 2.1, "centre_eV": -1.79, "lower_mark_eV": -6.2, "upper_mark_eV": -0.3}, "La 4f": {"electrons_per_atom": 0.1, "centre_eV": -1.23, "lower_mark_eV": -4.4, "upper_mark_eV": -0.3}, "Sn 5s": {"electrons_per_atom": 1.4, "centre_eV": -6.83, "lower_mark_eV": -7.2, "upper_mark_eV": -5.8}, "Sn 5p": {"electrons_per_atom": 3.0, "centre_eV": -1.44, "lower_mark_eV": -2.4, "upper_mark_eV": -0.6}, "I 5p": {"electrons_per_atom": 4.9, "centre_eV": -5.25, "lower_mark_eV": -6.4, "upper_mark_eV": -3.5}}, "states_at_the_fermi_level_per_eV_per_atom": 0.41, "mean_states_per_eV_per_atom_in_ranges_from_the_fermi_level": {"−1.5 to 0 eV": 0.85, "−0.3 to 0 eV": 0.6, "0 to 0.3 eV": 0.39, "0 to 1.5 eV": 0.95}, "shares_at_the_fermi_level_percent": {"La 5d": 80, "Sn 5p": 8, "La 4f": 7, "I 5p": 1, "the rest": 4}, "states_at_the_fermi_level_per_eV_per_atom_of_its_element": {"La 5d": 0.6, "La 4f": 0.049, "Sn 5s": 0.003, "Sn 5p": 0.1, "I 5p": 0.02}}, "structure": {"cell": {"a": 9.794, "c": 7.164}, "sites": [["La", "4d", "1/3", "2/3", 0], ["La", "6g", 0.278, 0, 0.25], ["Sn", "6g", 0.6151, 0, 0.25], ["I", "2b", 0, 0, 0]], "relaxed_in": "r²SCAN", "starting_structure": "a measured one from the Crystallography Open Database"}, "ground_state": {"method": "r²SCAN", "program": "our DFT code", "energy_above_hull_meV_per_atom": 0, "magnetic_order": "ferromagnetic"}, "notes_on_the_results": {"notes": ["Within 1.5 eV of the Fermi level the density of states, per eV and atom and averaged over about 0.1 eV, is highest (2.51) at the upper end of that range. Within 1.5 eV of the Fermi level it is lowest (0.35) at +0.10 eV.", "The remaining notes are on the crystal's structure and ground state.", "Its volume ends 5% larger than in the measured structure from which it began, which is beyond the usual error."]}, "run_times": {"this_property": ["Our DFT code, r²SCAN single point with density of states (18 atoms, 5×5×5 k-mesh, 576-point k-mesh for the density of states, spin-polarised): 1.8 min on 16 vCPUs (AMD EPYC)."]}}